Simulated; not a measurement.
{"formula": "MnCl2", "space_group": "R-3m", "property": "relaxed structure and ground state", "method": {"name": "PBE", "program": "dft", "in_general": "The crystal is relaxed with density functional theory in a plane-wave PAW code, using PBE, a GGA functional, with spin. DFT starts from a learned potential's guess (PET-MAD or PET-OMat) where that lies near the starting structure, and from the starting structure too where the guess goes far. A few collinear magnetic orders are tried wherever a moment survives, and the relaxation keeps the starting symmetry unless such an order lowers it. All this is at 0 K, for perfectly ordered crystals, without zero-point energy, spin–orbit coupling, a Hubbard U or long-range dispersion forces."}, "caution": "Some of these results are doubtful; see the notes after them.", "values": {"volume_Å3_per_atom": 26.71, "density_g_per_cm3": 2.61, "formation_energy_eV_per_atom": -1.115, "band_gap_eV": 2.21, "least_direct_gap_eV": 2.23, "magnetic_order": "antiferromagnetic", "net_spin_moment_μB_per_formula_unit": 0.0, "largest_atomic_spin_moment_μB": 4.35}, "structure": {"cell": {"a": 3.698, "c": 20.296}, "sites": [["Mn", "3a", 0, 0, 0], ["Cl", "6c", 0, 0, 0.265]], "relaxed_in": "PBE", "starting_structure": "a calculated one from the Alexandria database", "before_relaxation": {"space_group": "R-3m", "cell": {"a": 3.71, "c": 19.604}, "sites": [["Mn", "3a", 0, 0, 0], ["Cl", "6c", 0, 0, 0.263]]}}, "notes_on_the_results": {"notes": ["Relaxed MnCl₂: space group R-3m, 3 atoms in the primitive cell, 26.71 Å³ per atom, 2.61 g/cm³", "Neighbours: Mn has 6 Cl at 2.55 Å [MnCl₆ octahedron, angles 87 to 93°]. Cl has 3 Mn at 2.55 Å. The shortest Mn–Mn distance is 3.70 Å.", "The strongest bonds, judged by their lengths, form layers, and the shortest contact between those is Cl–Cl at 4.53 Å.", "Formation energy: −1.115 eV per atom, from α-Mn (space group I-43m, taken as ferrimagnetic, unlike the real metal) and Cl₂ molecules.", "Magnetism: antiferromagnetic, with no net moment. Spins are opposed in 2/3 of the Mn–Mn pairs at 3.70 Å. The spins form (110) layers 1.8 Å apart, two up and two down. The moments within atomic spheres, whose radii are about 0.4 of each atom's shortest bond and so grow with it, are Mn ±4.35, Cl ±0.03 μB.", "This is the lowest state found from six collinear starts. On the structure relaxed from parallel spins, rougher runs with fewer k-points give the states these energies in meV per Mn, by the share of Mn–Mn pairs that are opposed: this order (2/3 at 3.71 Å, 1/3 at 6.43 Å and 1/3 at 7.09 Å), −15.7; 2/3 at 3.71 Å, 2/3 at 6.43 Å and 1/3 at 7.09 Å, −14.3; 2/3 at 3.71 Å, 2/3 at 6.43 Å and 2/3 at 7.09 Å, −14.2; 1/3 at 3.71 Å, 2/3 at 6.43 Å and 1/6 at 7.09 Å, −9.1; parallel, 0. With each relaxed and with the full k-points, this state lies 16.8 meV per Mn below parallel spins. The list leaves out further states, from −0.3 up.", "By our own fit to the orders' energies, the Mn–Mn pairs at 3.71 Å favour opposed spins, yet this order has 1/3 of them parallel. So a non-collinear order, which this search leaves out, is likely to be lower.", "This order shifts atoms by up to 0.03 Å, which is averaged out in the structure above.", "Band gap (PBE): 2.21 eV, indirect. The least direct gap is 2.23 eV. That is in the zone of the magnetic cell, which is 4 times as large as the crystal's primitive cell and folds its bands."]}, "run_times": {"this_calculation": ["The learned potential PET-OMat, first guess at the structure, which DFT may not use (3 atoms): 12 s on 4 vCPUs (AMD EPYC).", "PBE single point, 12 runs (spin-polarised): from 1 s (3 atoms, 81 k-points, light settings) to 14 s (12 atoms, 64 k-points, light settings) on 4 vCPUs, summing to 51 s.", "PBE relaxation, 3 runs (3 atoms, spin-polarised): from 10 s (512 k-points, 2 steps) to 12 s (500 k-points, 2 steps) on 4 vCPUs, summing to 34 s.", "PBE relaxation, 2 runs (spin-polarised): 51 s (6 atoms, 256 k-points, 7 steps) and 76 s (12 atoms, 128 k-points, 6 steps) on 16 vCPUs (Intel Xeon).", "PBE single point with band energies, 3 runs (12 atoms, 128 k-points, spin-polarised): from 18 s (bands at 10 k-points) to 20 s (bands at 51 k-points) on 16 vCPUs (Intel Xeon), summing to 58 s.", "Together these used 56 vCPU-minutes."]}}